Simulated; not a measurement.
{"formula": "Ag2TiTe3O12", "space_group": "C2/m", "property": "dielectric response", "method": {"name": "r²SCAN perturbation theory, at 0 K", "program": "dft"}, "notes": ["In our tests on crystals that have gaps under 1.5 eV and no Pb or Bi, the electronic permittivity was up to 40% off.", "The indices and the reflectance, at normal incidence, hold well below the gap and above the vibrations, and the polarisability is by Clausius and Mossotti's relation. A single permittivity is a mean over directions, and the single index and the reflectance follow from the mean electronic permittivity. The principal indices are listed lowest first, and the birefringence is their spread.", "Tensors have x along a and y in the plane of a and b, and a Born tensor is that of the atom at its site's listed position, with a row for each direction of the field. An element's sites are numbered in the structure's order.", "The listed frequencies are harmonic, at Γ and transverse, with each degenerate set given once, and a negative one is imaginary. Stability away from Γ wasn't calculated.", "The values leave out spin–orbit coupling.", "The remaining notes are on the crystal's structure and ground state.", "r²SCAN puts Cu's and Ag's filled d levels too high, so such a compound's gap is typically 0.8 to 1.5 eV too narrow, and can close."], "caution": "Some of these results are doubtful; see the notes after them.", "structure": {"cell": {"a": 12.376, "b": 7.145, "c": 7.17, "beta": 124.85}, "sites": [["Ag", "4e", 0.25, 0.25, 0], ["Ti", "2c", 0, 0, 0.5], ["Te", "2a", 0, 0, 0], ["Te", "4f", 0.25, 0.25, 0.5], ["O", "4i", 0.0679, 0, 0.8225], ["O", "4i", 0.3215, 0, 0.5659], ["O", "8j", 0.1283, 0.1909, 0.5677], ["O", "8j", 0.1268, 0.1968, 0.1752]], "relaxed_in": "r²SCAN", "starting_structure": "a guess, made by putting other elements into another crystal's structure, and relaxing or resizing it with learned potentials"}, "values": {"static_permittivity": null, "electronic_permittivity": 4.15, "ionic_permittivity": null, "refractive_index": 2.04, "principal_refractive_indices": [1.979, 2.007, 2.123], "birefringence": 0.144, "reflectance_below_the_gap": 0.117, "electronic_polarisability_Å3_per_formula_unit": 31.8, "static_permittivity_tensor": null, "electronic_permittivity_tensor": [[4.44, 0, -0.16], [0, 3.92, 0], [-0.16, 0, 4.09]], "born_charges_e": [{"site": "Ag", "mean": 1.38, "tensor": [[1.48, 0.47, -0.14], [0.51, 1.0, 0.4], [-0.17, 0.37, 1.68]]}, {"site": "Ti", "mean": 6.24, "tensor": [[7.62, 0, -0.14], [0, 5.28, 0], [-0.23, 0, 5.83]]}, {"site": "Te1", "mean": 5.8, "tensor": [[5.63, 0, -0.1], [0, 4.88, 0], [0.15, 0, 6.89]]}, {"site": "Te2", "mean": 5.95, "tensor": [[5.74, 1.39, -0.01], [1.05, 6.61, 0.64], [0, 0.59, 5.5]]}, {"site": "O1", "mean": -2.41, "tensor": [[-2.34, 0, 1.22], [0, -1.23, 0], [0.84, 0, -3.67]]}, {"site": "O2", "mean": -1.97, "tensor": [[-1.36, 0, -0.06], [0, -3.46, 0], [-0.13, 0, -1.09]]}, {"site": "O3", "mean": -2.39, "tensor": [[-3.44, -1.73, -0.16], [-1.35, -2.23, -0.38], [0.05, -0.28, -1.51]]}, {"site": "O4", "mean": -2.09, "tensor": [[-1.63, -0.59, -0.29], [-0.63, -1.77, -0.8], [-0.3, -0.84, -2.88]]}], "infrared_active_frequencies_cm-1": [-9, 25, 69, 74, 85, 100, 110, 122, 128, 183, 190, 221, 228, 235, 238, 265, 280, 312, 336, 360, 384, 411, 415, 444, 487, 488, 497, 662, 669, 679, 726, 734, 739], "permittivity_that_each_adds": null, "other_optical_frequencies_cm-1": [182, 187, 210, 259, 268, 275, 318, 333, 431, 454, 460, 498, 621, 623, 627, 819, 835, 863], "highest_polar_longitudinal_frequency_cm-1": 825}, "ground_state": {"method": "r²SCAN", "program": "dft", "energy_above_hull_meV_per_atom": 0, "magnetic_order": "none"}, "notes_on_the_results": {"notes": ["The static permittivity is too unsure to count as a result. A polar vibration, at 9i cm⁻¹, is too near zero to tell whether the crystal would distort, since for such a vibration a real frequency under 20 cm⁻¹ can't be told from an imaginary one. From the electrons and the real vibrations alone, the static permittivity would be 16.0 along b, and from 14.5 to 20.4 in the plane of a and c, with a mean of 16.9.", "The lowest optical vibration's kinetic energy is 93% Ag, and the highest one's 100% O.", "The structure's symmetry forbids piezoelectricity."], "on_the_method": {"known_error": "In our tests against measurements, in r²SCAN, electronic permittivities under 5, in transition metals' compounds, were typically 10% off (4 crystals)."}}, "run_times": {"this_property": ["r²SCAN DFPT Γ-point phonons, permittivity and Born charges with their ground state (18 atoms, 72 k-points, further k-points of its own for the field's response): 85 s on 16 vCPUs (AMD EPYC)."]}}